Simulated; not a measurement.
{"film": "amorphous InGaZnO₄", "defect": "one added H", "method": "Plane-wave PAW DFT in VASP 6.6.1, with the potentials In_d, Ga_d_GW, Zn, O and H, at 450 eV, in a periodic amorphous cell of about 72 metal atoms, made self-consistent at the one k-point (¼, ¼, ¼). Each run begins with a rough one in PBEsol, which in a charged cell gives a BRMIX warning, as it starts from neutral atoms. Every run is a single point at a structure that r²SCAN relaxed in our DFT code, in a cell that a learned potential had quenched. A defect's structure is a minimum from a search about one site. It needn't be the lowest there, nor its charge the stable one. The cell has one defect for about 100 O, and a uniform background cancels any charge. Its O are matched to the perfect film's by the least movement, which also names any vacant site, and a distance from the defect is from the nearest of that site and its H. r²SCAN and LAK are meta-GGAs, and HSE06 is a screened hybrid. A quadrupole coupling, as NMR sees it, is C_Q = eQV_zz/h, where V_zz is the largest principal value in size of the electric field gradient at the nucleus, with the atoms at rest and no spin. η is that tensor's asymmetry, from 0 to 1, and near 1 the sign of C_Q means little. Q is 2.85783 for ²H, −25.58 for ¹⁷O, 772 for ¹¹⁵In, 107 for ⁷¹Ga and 122 for ⁶⁷Zn, in mb (Pyykkö, Mol. Phys. 116, 1328, 2018), the last good to 8%. The cores are frozen, so their polarisation is left out. The atoms described are any H, any hydroxyl's O, the nearest metal to any H on metal and, where electrons are trapped, the nearby metal or pair of metals whose spheres gain most s electrons in r²SCAN. Beside an H, those must also match the metals that hold the electrons in our DFT code. If that leaves no O or no metal, the most changed one is added, which is that within 4 Å whose 1s level the defect moves most, up or down. In, Ga and Zn count as bonded to O within 2.65, 2.35 and 2.5 Å, and to H within 2.45, 2.2 and 2.25, and H to O within 1.3.", "film's_making": "The film is modelled by 8 cubic, periodic and stoichiometric cells of 168 atoms, with no surface and no hydrogen of their own. A learned potential cooled each from a melt, at 10 K/ps from 1,900 to 700 K, at no pressure. r²SCAN relaxed the cells to zero pressure, though a cube keeps a shear stress of about 1 GPa, and aged them: it put a vacancy (neutral, and +2) or a proton at each O, or a hydride beside each metal atom, relaxed, undid that and relaxed again, and kept any form that was over 0.04 eV lower with no O–O or metal–metal bond. A wider search can still find lower ones. A sputtered or ALD film isn't made so, and its structure may differ.", "known_errors": "Against PySCF's r²SCAN with all electrons in 11 small molecules, the gradients at In, Ga and Zn were on average 10 to 12% too small with the usual potentials, and 2 to 4% with semicore ones, which free the next s and p shells. With either they were about 4% too small at O, and 3% too large at H. In four cells of amorphous InGaZnO₄, semicore potentials raised In's by 10%, Ga's by 9% and Zn's by 4%. No value here is corrected for that. In five defects' cells with the usual potentials, a cutoff of 600 eV or four k-points moved an element's in r²SCAN by under 1% on average. No larger cell was tried, and no second code has repeated a film.", "lab_check": "Against seven measured couplings of Zn, Ga and O in crystalline oxides and hydroxides, r²SCAN's median miss was 20%, which misses our bar of 15%, LAK's 20% and HSE06's 18%. r²SCAN's were 20 to 26% too small at three Ga, 43% at the one Zn, and up to 17% too large at three O. With semicore potentials, which we tried afterwards, its median miss was 18%. We found none at In or H, or in a film.", "series": "Quadrupole couplings: added H atoms in amorphous InGaZnO₄", "cell": {"name": "cell 4, site 130", "atoms_with_no_defect": "In24 Ga24 Zn24 O96", "side_Å": 12.96, "film's_density_g/cm³": 5.84}, "charge": "+1", "hydrogen_is": "a hydroxyl", "atoms_within_4_Å_of_the_defect_or_described_below,_by_their_numbers_in_this_cell,_xyz_in_Å": "H 168: 0.00 0.00 0.00; O 130: 0.46 -0.77 -0.43; O 83: -0.94 1.37 0.39; O 155: -1.87 -1.50 0.66; Ga 29: -0.84 -2.27 -0.71; Zn 70: 2.43 -0.74 -0.18; Zn 59: 0.43 -0.36 -2.64; Ga 32: -1.02 2.22 -1.23; O 96: 0.13 0.22 2.81; Ga 25: -1.28 -0.93 2.35; In 21: -2.87 0.44 0.30; Zn 66: -0.32 2.12 2.02; O 140: -2.27 0.98 -1.85; O 107: 2.28 -0.26 -2.26; O 120: -0.81 -1.86 -2.54; O 85: 0.57 2.80 -1.90; O 118: 2.72 -1.43 1.88; O 166: 3.56 0.77 0.33; O 160: -0.08 -3.65 0.26; O 91: -2.70 0.23 2.52; Ga 47: 1.76 -0.66 3.27; O 146: 1.03 3.46 1.56", "about_this_form": ["The film doesn't go back once this defect is undone, so its changes include a lasting rearrangement."], "nuclei": [{"nucleus": "²H of atom 168", "is": "a hydroxyl's H", "neighbours_(and_how_many_O_each_metal_has)": "nearest O at 0.989 and 1.70 Å; its O has Zn at 1.99 Å (5 O), Ga at 2.01 Å (5 O), Zn at 2.25 Å (4 O)", "C_Q_MHz": {"r²SCAN": 0.216, "LAK": 0.214, "HSE06": 0.216}, "η": {"r²SCAN": 0.04, "LAK": 0.04, "HSE06": 0.04}}, {"nucleus": "¹⁷O of atom 130", "is": "a hydroxyl's O", "neighbours_(and_how_many_O_each_metal_has)": "Zn at 1.99 Å (5 O), Ga at 2.01 Å (5 O), Zn at 2.25 Å (4 O); H at 0.989 Å", "from_the_defect_Å": 0.99, "in_the_perfect_film": "Ga at 1.93 Å (4 O), Zn at 1.95 Å (5 O), Ga at 1.97 Å (5 O)", "moved_from_there_Å": 1.11, "in_the_perfect_film_in_r²SCAN": {"C_Q_MHz": 5.38, "η": 0.5}, "C_Q_MHz": {"r²SCAN": -4.82, "LAK": -5.06, "HSE06": -4.87}, "η": {"r²SCAN": 0.8, "LAK": 0.71, "HSE06": 0.81}}, {"nucleus": "⁷¹Ga of atom 25", "is": "the most changed metal within 4 Å", "neighbours": "O at 1.84, 1.86, 1.88 and 1.88 Å; nearest metal In at 2.93 Å", "from_the_defect_Å": 2.84, "in_the_perfect_film": "O at 1.93, 1.96, 1.96, 1.97 and 1.97 Å; nearest metal Ga at 2.91 Å", "moved_from_there_Å": 0.53, "in_the_perfect_film_in_r²SCAN": {"C_Q_MHz": 16.6, "η": 0.25}, "C_Q_MHz": {"r²SCAN": 18.7, "LAK": 18.7, "HSE06": 19.3}, "η": {"r²SCAN": 0.46, "LAK": 0.46, "HSE06": 0.46}}], "other_atoms_within_4_Å": {"columns": "the atom (and its neighbours), its distance from the defect in Å, C_Q in MHz in the perfect film in r²SCAN, the same here in r²SCAN, LAK and HSE06, and η here in r²SCAN", "rows": ["O 83 (InGaZn) 1.70 4.00 2.77 2.58 2.94 0.69", "O 155 (InGa3) 2.49 2.05 -3.00 -2.90 -3.08 0.43", "Ga 29 (5 O, was 4 O) 2.53 14.6 -19.6 -19.8 -20.4 0.70", "Zn 70 (5 O) 2.54 -16.2 -11.8 -12.0 -12.3 0.68", "Zn 59 (4 O, was 3 O) 2.69 53.4 41.8 42.8 42.2 0.46", "Ga 32 (4 O) 2.74 15.7 -16.4 -16.4 -17.3 0.89", "O 96 (Ga2Zn2) 2.82 4.09 4.30 4.05 4.44 0.48", "In 21 (6 O) 2.92 230 210 208 220 0.36", "Zn 66 (4 O) 2.94 23.9 -20.2 -20.5 -20.6 0.78", "O 140 (In2GaZn) 3.09 2.51 2.41 2.33 2.43 0.68", "O 107 (InZn3) 3.22 -2.34 -2.70 -2.57 -2.82 0.58", "O 120 (In2GaZn) 3.25 -2.89 -2.36 -2.27 -2.45 0.81", "O 85 (Ga2Zn) 3.43 4.90 4.98 4.75 5.08 0.50", "O 118 (InGa2Zn) 3.60 3.16 3.06 2.83 3.20 0.57", "O 166 (InGaZn) 3.66 5.10 5.18 4.70 5.46 0.73", "O 160 (InGaZn) 3.66 4.38 5.28 4.84 5.55 0.24", "O 91 (In2Ga) 3.69 4.40 3.99 3.74 4.22 0.08", "Ga 47 (4 O) 3.77 16.3 -16.0 -16.0 -16.8 0.92", "O 146 (InGaZn2) 3.93 -3.25 -3.15 -2.97 -3.23 0.75"]}, "run_times": ["r²SCAN ground state, with core levels and field gradients, in VASP, 2 runs (168 to 169 atoms): 738 to 1,881 s each on 16 vCPUs (AMD EPYC, Intel Xeon).", "LAK ground state, with core levels and field gradients, in VASP (169 atoms): 571 s on 16 vCPUs (Intel Xeon).", "HSE06 ground state, with core levels and field gradients, in VASP (169 atoms): 3,872 s on 16 vCPUs (AMD EPYC)."]}